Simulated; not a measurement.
{"formula": "BaZrO3", "space_group": "I4/mcm", "property": "band gap under pressure", "method": {"name": "r²SCAN, from cells of slightly less and more volume with the shape and atoms relaxed, at 0 K", "program": "dft", "known_error": "In our tests of r²SCAN on nine mostly stiff crystals without moments, the gap's dE/d ln V was on average 1.0 eV from the measured one and its dE/dP 7 meV per GPa, though a soft crystal's error per GPa can be many times that."}, "notes": ["The remaining notes are on the crystal's structure and ground state.", "The gap in r²SCAN is typically 20 to 30% too narrow, by our tests."], "caution": "Some of these results are doubtful; see the notes after them.", "structure": {"cell": {"a": 5.945, "c": 8.412}, "sites": [["Ba", "4b", 0, 0.5, 0.25], ["Zr", "4c", 0, 0, 0], ["O", "4a", 0, 0, 0.25], ["O", "8h", 0.2428, 0.7428, 0]], "relaxed_in": "r²SCAN", "starting_structure": "a calculated one from the Materials Project"}, "values": {"gap_slope_with_pressure_meV_per_GPa": null, "gap_slope_with_log_volume_eV": null, "least_direct_gap_slope_with_log_volume_eV": null, "hydrostatic_bulk_modulus_GPa": 160}, "ground_state": {"method": "r²SCAN", "program": "dft", "energy_above_hull_meV_per_atom": 0, "band_gap_eV": 3.74, "magnetic_order": "none"}, "notes_on_the_results": {"notes": ["With 2% less and more volume (steps of 0.02 in ln V), and the shape and atoms relaxed, the pressure changes by +3.29 and −3.10 GPa, which is a bulk modulus of 160 GPa. Each 1% of volume changes a by 0.35% and c by 0.30%.", "The r²SCAN gap changes by +75 meV when squeezed and by −63 meV when stretched. Those make no single slope. The squeezed side alone gives a dE/d ln V of −3.77 eV and the stretched side −3.13, and neither counts as a result.", "The least direct gap changes by +75 meV when squeezed and by −63 meV when stretched. Those make no single slope. The squeezed side alone gives a dE/d ln V of −3.77 eV and the stretched side −3.13, and neither counts as a result."]}, "run_times": {"this_property": ["r²SCAN relaxation in a fixed cell, 5 runs (10 atoms, 245 k-points, 1 step): 6 to 17 s each on 4 vCPUs (AMD EPYC), summing to 44 s.", "r²SCAN relaxation in a fixed cell, 2 runs (10 atoms, 245 k-points): 12 s (1 step) and 53 s (9 steps) on 16 vCPUs (AMD EPYC).", "r²SCAN single point with band energies, 3 runs (10 atoms, 75 k-points, bands at 37 k-points): 5 s each on 4 vCPUs (AMD EPYC), summing to 15 s.", "Together these used 21 vCPU-minutes."]}}